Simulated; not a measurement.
{"series": "Ions by the loss of Cl from AlCl(OH)ₙ, in the gas", "what_changes": "the number of OH ligands, n", "about": "These values are gathered from the members' own records, and the series may have further members that aren't given here. A pair of members is compared in the methods that have both. The methods disagree on it if two put it in opposite orders, each by more than any stated margin, and it's otherwise too close to tell if one is within that margin. Signs are counted likewise. A percentage is null where the mean size is within the margin. Agreement between methods doesn't show that they're right.", "quantities": [{"quantity": "the threshold at 0 K of dissociative attachment, with the electron on what is lost, in eV", "methods_and_checks": ["A threshold is the least energy that an electron has to bring for the parts at rest, with no barrier or resonance calculated, and a negative one means that the step gives out energy. Single points in PySCF, in a triple-zeta basis with diffuse functions (quadruple zeta for CCSD(T)), on ωB97X-D3(BJ) structures, with a shared spin–orbit shift and, unless the value is vertical, zero-point energy. A member may never have been made. Each ion has the lowest form that any start reached. Other isomers weren't searched for, and may lie lower. Thresholds of attachment aren't checked against measurements."], "members": [{"member": "e⁻ + AlCl → Al + Cl⁻", "ωB97M-V": 1.72, "PBE0-D3(BJ)": 1.58, "r²SCAN-D4": 1.57, "B2GP-PLYP-D3(BJ)": 1.64, "CCSD(T)": 1.65}, {"member": "e⁻ + AlCl(OH) → Al(OH) + Cl⁻", "ωB97M-V": -0.75, "PBE0-D3(BJ)": -0.42, "r²SCAN-D4": -0.25, "B2GP-PLYP-D3(BJ)": -0.52, "CCSD(T)": -0.58}, {"member": "e⁻ + AlCl(OH)2 → Al(OH)2 + Cl⁻", "ωB97M-V": 1.59, "PBE0-D3(BJ)": 1.44, "r²SCAN-D4": 1.43, "B2GP-PLYP-D3(BJ)": 1.54, "CCSD(T)": 1.59}], "agreement": {"margin": 0.05, "all methods": {"on_each_member's_sign": {"agree": 3, "disagree": 0}, "on_each_pair's_order": {"agree": 3, "disagree": 0}}, "PBE0-D3(BJ) against ωB97M-V": {"on_each_member's_sign": {"agree": 3, "disagree": 0}, "on_each_pair's_order": {"agree": 3, "disagree": 0}, "mean_difference": 0.0133, "mean_absolute_difference_as_percent_of_the_mean_size": 15.3, "mean_absolute_difference_in_changes_between_members_as_percent_of_their_mean_size": 19.4}, "r²SCAN-D4 against ωB97M-V": {"on_each_member's_sign": {"agree": 3, "disagree": 0}, "on_each_pair's_order": {"agree": 3, "disagree": 0}, "mean_difference": 0.0633, "mean_absolute_difference_as_percent_of_the_mean_size": 20.0, "mean_absolute_difference_in_changes_between_members_as_percent_of_their_mean_size": 26.7}, "B2GP-PLYP-D3(BJ) against ωB97M-V": {"on_each_member's_sign": {"agree": 3, "disagree": 0}, "on_each_pair's_order": {"agree": 3, "disagree": 0}, "mean_difference": 0.0333, "mean_absolute_difference_as_percent_of_the_mean_size": 8.9, "mean_absolute_difference_in_changes_between_members_as_percent_of_their_mean_size": 12.6}, "CCSD(T) against ωB97M-V": {"on_each_member's_sign": {"agree": 3, "disagree": 0}, "on_each_pair's_order": {"agree": 3, "disagree": 0}, "mean_difference": 0.0333, "mean_absolute_difference_as_percent_of_the_mean_size": 5.9, "mean_absolute_difference_in_changes_between_members_as_percent_of_their_mean_size": 9.7}}}, {"quantity": "the threshold at 0 K of dissociative ionisation, in eV", "methods_and_checks": ["A threshold is the least energy that an electron has to bring for the parts at rest, with no barrier or resonance calculated, and a negative one means that the step gives out energy. Single points in PySCF, in a triple-zeta basis with diffuse functions (quadruple zeta for CCSD(T)), on ωB97X-D3(BJ) structures, with a shared spin–orbit shift and, unless the value is vertical, zero-point energy. A member may never have been made. Each ion has the lowest form that any start reached. Other isomers weren't searched for, and may lie lower. The check that follows covers only the members that are marked as within it. On 16 measured thresholds of dissociative ionisation (of halomethanes, three hydrides and three carbonyls), ωB97M-V is off by a mean of 0.25 eV (2.1%), which passes the limit of 3% that was set beforehand, as do its trends."], "members": [{"member": "e⁻ + AlCl → Al⁺ + Cl + 2 e⁻", "ωB97M-V": 10.96, "PBE0-D3(BJ)": 11.19, "r²SCAN-D4": 11.31, "B2GP-PLYP-D3(BJ)": 11.03, "CCSD(T)": 11.14}, {"member": "e⁻ + AlCl(OH) → Al(OH)⁺ + Cl + 2 e⁻", "ωB97M-V": 11.9, "PBE0-D3(BJ)": 11.99, "r²SCAN-D4": 12.03, "B2GP-PLYP-D3(BJ)": 11.85, "CCSD(T)": 11.92}, {"member": "e⁻ + AlCl(OH)2 → Al(OH)2⁺ + Cl + 2 e⁻", "note": "Al(OH)2⁺ keeps 2 imaginary modes, of up to 89i cm⁻¹, which pushing the atoms that way didn't remove.", "ωB97M-V": 12.32, "PBE0-D3(BJ)": 12.35, "r²SCAN-D4": 12.42, "B2GP-PLYP-D3(BJ)": 12.27, "CCSD(T)": 12.36}], "agreement": {"margin": 0.05, "all methods": {"on_each_member's_sign": {"agree": 3, "disagree": 0}, "on_each_pair's_order": {"agree": 3, "disagree": 0}}, "PBE0-D3(BJ) against ωB97M-V": {"on_each_member's_sign": {"agree": 3, "disagree": 0}, "on_each_pair's_order": {"agree": 3, "disagree": 0}, "mean_difference": 0.117, "mean_absolute_difference_as_percent_of_the_mean_size": 1.0, "mean_absolute_difference_in_changes_between_members_as_percent_of_their_mean_size": 14.7}, "r²SCAN-D4 against ωB97M-V": {"on_each_member's_sign": {"agree": 3, "disagree": 0}, "on_each_pair's_order": {"agree": 3, "disagree": 0}, "mean_difference": 0.193, "mean_absolute_difference_as_percent_of_the_mean_size": 1.6, "mean_absolute_difference_in_changes_between_members_as_percent_of_their_mean_size": 18.4}, "B2GP-PLYP-D3(BJ) against ωB97M-V": {"on_each_member's_sign": {"agree": 3, "disagree": 0}, "on_each_pair's_order": {"agree": 3, "disagree": 0}, "mean_difference": -0.01, "mean_absolute_difference_as_percent_of_the_mean_size": 0.5, "mean_absolute_difference_in_changes_between_members_as_percent_of_their_mean_size": 8.8}, "CCSD(T) against ωB97M-V": {"on_each_member's_sign": {"agree": 3, "disagree": 0}, "on_each_pair's_order": {"agree": 3, "disagree": 0}, "mean_difference": 0.08, "mean_absolute_difference_as_percent_of_the_mean_size": 0.7, "mean_absolute_difference_in_changes_between_members_as_percent_of_their_mean_size": 11.8}}}, {"quantity": "the threshold at 0 K of dissociative attachment, with the electron on what remains, in eV", "methods_and_checks": ["A threshold is the least energy that an electron has to bring for the parts at rest, with no barrier or resonance calculated, and a negative one means that the step gives out energy. Single points in PySCF, in a triple-zeta basis with diffuse functions (quadruple zeta for CCSD(T)), on ωB97X-D3(BJ) structures, with a shared spin–orbit shift and, unless the value is vertical, zero-point energy. A member may never have been made. Each ion has the lowest form that any start reached. Other isomers weren't searched for, and may lie lower. Thresholds of attachment aren't checked against measurements."], "members": [{"member": "e⁻ + AlCl → Al⁻ + Cl", "ωB97M-V": 4.98, "PBE0-D3(BJ)": 4.6, "r²SCAN-D4": 4.56, "B2GP-PLYP-D3(BJ)": 4.85, "CCSD(T)": 4.74}, {"member": "e⁻ + AlCl(OH)2 → Al(OH)2⁻ + Cl", "ωB97M-V": 3.68, "PBE0-D3(BJ)": 3.64, "r²SCAN-D4": 3.78, "B2GP-PLYP-D3(BJ)": 3.71, "CCSD(T)": 3.65}], "agreement": {"margin": 0.05, "all methods": {"on_each_member's_sign": {"agree": 2, "disagree": 0}, "on_each_pair's_order": {"agree": 1, "disagree": 0}}, "PBE0-D3(BJ) against ωB97M-V": {"on_each_member's_sign": {"agree": 2, "disagree": 0}, "on_each_pair's_order": {"agree": 1, "disagree": 0}, "mean_difference": -0.21, "mean_absolute_difference_as_percent_of_the_mean_size": 4.8, "mean_absolute_difference_in_changes_between_members_as_percent_of_their_mean_size": 26.2}, "r²SCAN-D4 against ωB97M-V": {"on_each_member's_sign": {"agree": 2, "disagree": 0}, "on_each_pair's_order": {"agree": 1, "disagree": 0}, "mean_difference": -0.16, "mean_absolute_difference_as_percent_of_the_mean_size": 6.0, "mean_absolute_difference_in_changes_between_members_as_percent_of_their_mean_size": 40.0}, "B2GP-PLYP-D3(BJ) against ωB97M-V": {"on_each_member's_sign": {"agree": 2, "disagree": 0}, "on_each_pair's_order": {"agree": 1, "disagree": 0}, "mean_difference": -0.05, "mean_absolute_difference_as_percent_of_the_mean_size": 1.8, "mean_absolute_difference_in_changes_between_members_as_percent_of_their_mean_size": 12.3}, "CCSD(T) against ωB97M-V": {"on_each_member's_sign": {"agree": 2, "disagree": 0}, "on_each_pair's_order": {"agree": 1, "disagree": 0}, "mean_difference": -0.135, "mean_absolute_difference_as_percent_of_the_mean_size": 3.1, "mean_absolute_difference_in_changes_between_members_as_percent_of_their_mean_size": 16.2}}}]}